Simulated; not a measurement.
{"formula": "Sr2BiGaO6", "space_group": "I4/m", "property": "Seebeck coefficient against doping and temperature", "of": {"carriers": "holes"}, "method": {"name": "Boltzmann equation at a constant relaxation time, on HSE06's bands with spin–orbit coupling", "program": "The DFT code and BoltzTraP2 26.3.1", "known_error": "In our only tests with gaps over 1 eV in r²SCAN, on three oxides and TiCoSb, whose gaps reach 2.2 eV, it fell short of all 14 measured coefficients, typically by a third. Our tests had bands that were fitted to HSE06's levels at fewer k-points."}, "notes": ["Each mass is that of one parabolic band with as many holes and the same conductivity or Seebeck coefficient.", "The values without an axis are for grains of all orientations side by side.", "While one sign of carrier conducts, the coefficient depends on how the relaxation time changes with energy, and not on its length. The second set of values has scattering in proportion to the density of states, which in doped crystals missed measurements by more, nearly always falling short, and sometimes had the wrong sign.", "Doping only moves the Fermi level in the static crystal's bands, which is crude at 10²¹ per cm³. Phonon drag and polarons are left out, and whether the crystal can be so doped or so heated isn't calculated."], "caution": "Some of these results are doubtful; see the notes after them.", "structure": {"cell": {"a": 5.623, "c": 8.225}, "sites": [["Sr", "4d", 0, 0.5, 0.25], ["Bi", "2a", 0, 0, 0], ["Ga", "2b", 0, 0, 0.5], ["O", "4e", 0, 0, 0.2544], ["O", "8h", 0.2058, 0.3096, 0]], "relaxed_in": "r²SCAN", "starting_structure": "a calculated one from the Alexandria database"}, "values": {"net_doping_per_cm3": [1e+18, 1e+19, 1e+20, 1e+21], "seebeck_coefficient_microvolt_per_K": {"300 K": [732, 535, 343, 170], "600 K": [827, 628, 431, 236], "900 K": [866, 668, 469, 272]}, "seebeck_coefficient_with_scattering_by_density_of_states_microvolt_per_K": {"300 K": [585, 388, 203, 95], "600 K": [734, 536, 341, 168], "900 K": [793, 603, 405, 216]}, "seebeck_coefficient_by_axis_microvolt_per_K": {"a": {"300 K": [725, 527, 337, 171], "600 K": [830, 631, 434, 241], "900 K": [874, 676, 477, 281]}, "c": {"300 K": [740, 542, 349, 169], "600 K": [824, 626, 428, 232], "900 K": [858, 660, 462, 264]}}, "conductivity_over_relaxation_time_1e18_per_ohm_m_s": {"300 K": [0.013, 0.13, 1.3, 12], "600 K": [0.011, 0.11, 1.1, 11], "900 K": [0.0093, 0.093, 0.93, 9.0]}, "conductivity_over_relaxation_time_by_axis_1e18_per_ohm_m_s": {"a": {"300 K": [0.0094, 0.094, 0.92, 8.5], "600 K": [0.008, 0.08, 0.8, 7.7], "900 K": [0.0069, 0.069, 0.69, 6.7]}, "c": {"300 K": [0.02, 0.2, 2.0, 19], "600 K": [0.017, 0.17, 1.7, 17], "900 K": [0.014, 0.14, 1.4, 14]}}, "undoped_seebeck_coefficient_microvolt_per_K": {"900 K": -779}, "undoped_seebeck_coefficient_with_scattering_by_density_of_states_microvolt_per_K": {"900 K": -966}, "undoped_seebeck_coefficient_by_axis_microvolt_per_K": {"a": {"900 K": -826}, "c": {"900 K": -704}}, "undoped_conductivity_over_relaxation_time_1e18_per_ohm_m_s": {"900 K": 0.00019}, "undoped_conductivity_over_relaxation_time_by_axis_1e18_per_ohm_m_s": {"a": {"900 K": 0.00017}, "c": {"900 K": 0.00022}}, "undoped_carriers_of_each_sign_per_cm3": {"900 K": 2000000000000000.0}, "fermi_level_below_the_valence_band_top_eV": {"300 K": [-0.13, -0.07, -0.01, 0.06], "600 K": [-0.35, -0.23, -0.11, 0.02], "900 K": [-0.59, -0.41, -0.23, -0.04]}, "conductivity_mass_in_electron_masses": {"300 K": [2.2, 2.2, 2.2, 2.3], "600 K": [2.5, 2.5, 2.5, 2.6], "900 K": [3.0, 3.0, 3.0, 3.1]}, "seebeck_mass_in_electron_masses": {"300 K": [6.4, 6.4, 6.7, 7.4], "600 K": [6.6, 6.6, 6.6, 6.5], "900 K": [6.0, 6.0, 6.0, 5.8]}, "highest_power_factor_over_relaxation_time_1e10_W_per_m_K2_s": {"300 K": 35, "600 K": 60, "900 K": 67}, "doping_at_that_power_factor_per_cm3": {"300 K": 1e+21, "600 K": 1e+21, "900 K": 1e+21}, "seebeck_coefficient_at_that_power_factor_microvolt_per_K": {"300 K": 170, "600 K": 236, "900 K": 272}, "gap_of_these_bands_eV": 1.8}, "ground_state": {"method": "r²SCAN", "program": "dft", "energy_above_hull_meV_per_atom": 22, "magnetic_order": "none"}, "notes_on_the_results": {"notes": ["HSE06's levels were calculated at every k-point. A rough fit to them, from r²SCAN's bands, served only to choose the first of those k-points.", "The bands have a gap of 1.80 eV, against a gap of 1.02 eV in r²SCAN with spin–orbit coupling.", "Within 0.3 eV of their top, the valence bands have maxima at the zone-boundary point k = (0, 0, 1) (one valley), at Γ (one valley, 0.05 eV lower), at Γ (one valley, 0.07 eV lower), at Γ (one valley, 0.18 eV lower) and further off at other points. Here k is in the reciprocal axes of the conventional cell. Valleys with a barrier of under 15 meV between them count as one. Where two bands cross, the interpolation can make the crossing look like a valley.", "The sums count the calculated bands' states within 1.2 eV of the band edges, with BoltzTraP2's limit on the Fermi function's argument (fd._FD_XMAX) set to 60. For the second set, our script finds the mean squared velocity at each energy in bins of 0.005 meV, on up to eight randomly shifted k-meshes.", "BoltzTraP2 interpolated the bands from 211 k-points that symmetry leaves distinct, and misses further points near the edges by about 1 meV. As a check, the sums were repeated with those further points in the interpolation, with other random shifts. That changes the given tables of Seebeck coefficients and conductivities by 1% or less, with a coefficient's size taken as at least 86 μV/K and at most 500.", "The undoped values hang on the gap, and the coefficient above all on the assumption that electrons and holes have the same relaxation time. At 900 K they hold only for a perfect crystal, since a real one's defects can outnumber so few carriers. At 300 and 600 K so few carriers cross the gap that they aren't given.", "The highest power factor is sought among the dopings of 10¹⁷ to 10²¹ per cm³ that give the coefficient the carriers' own sign, and leave the Fermi level within 0.5 eV of the gap. At 300, 600 and 900 K it is still rising at one of those limits.", "The remaining notes are on the crystal's structure and ground state.", "At its size, the gap in r²SCAN is typically 20 to 40% too narrow, by our tests, and can be under half the real one."]}, "run_times": {"this_property": ["r²SCAN+SOC single point with band energies, 7 runs (10 atoms, 5×5×5 k-mesh): from 5 s (bands at 14 k-points) to 20 s (bands at 93 k-points) on 16 vCPUs, summing to 81 s.", "Gaussian-process model of a hybrid's correction to the bands, 4 runs: 1 to 2 s each on 4 vCPUs (AMD EPYC), summing to 7 s.", "HSE06+SOC single point with band energies, 3 runs (10 atoms, 3×3×3 k-mesh, light settings): from 24 s (bands at 20 k-points) to 1.9 min (bands at 28 k-points) on 16 vCPUs, summing to 2.7 min.", "HSE06+SOC single point with band energies, 2 runs (10 atoms, 3×3×3 k-mesh, light settings): 99 s (bands at 11 k-points) and 16 min (bands at 250 k-points) on 16 vCPUs (Intel Xeon).", "BoltzTraP2, band interpolation and Boltzmann transport, 2 runs (10 atoms, 11 bands): 16 s (211 irreducible k-points) and 21 s (243 irreducible k-points) on 4 vCPUs (Intel Xeon).", "BoltzTraP2, band interpolation and search for valleys (10 atoms, 11 bands, 211 irreducible k-points): 3 s on 4 vCPUs (Intel Xeon).", "Together these used 6.0 vCPU-hours."]}}